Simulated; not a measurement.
{"formula": "Mn2Co3Al", "space_group": "Cmmm", "property": "vacancy", "of": {"defect": "Mn vacancy", "ends_as": "Co on Mn's site beside a vacancy of Co", "charge": 0}, "method": {"name": "r²SCAN supercell, relaxed in a fixed cell", "program": "dft", "known_error": "In 25 pure metals the vacancy's energy was 0.3 eV from the measured one on average and up to 1.1 eV off; no alloy or metallic compound was checked, and of magnetic compounds only two oxides, whose O vacancies were 0.3 and 0.9 eV too high."}, "notes": ["It is in a ferromagnetic supercell of 72 atoms that repeats every 10.2 Å.", "In the compound the chemical potential of Mn is at most its element's, and wherever it is lower, the vacancy costs less by as much.", "The remaining notes are on the crystal's structure and ground state.", "r²SCAN puts the magnetic metals Cr, Fe and Co too low in energy beside many of their compounds, so one that has been made can seem unstable, most of all where that element is among its competing phases.", "r²SCAN can give a metal moments that are too large, or that the real one lacks, and can choose the wrong order."], "structure": {"cell": {"a": 3.992, "b": 11.992, "c": 2.856}, "sites": [["Mn", "4i", 0, 0.3348, 0], ["Co", "2c", 0.5, 0, 0.5], ["Co", "4j", 0, 0.1685, 0.5], ["Al", "2a", 0, 0, 0]], "relaxed_in": "r²SCAN", "starting_structure": "a calculated one from the Alexandria database"}, "values": {"formation_energy_with_its_atom_put_in_its_element_eV": 1.88, "the_same_with_no_atom_moved_eV": 3.98, "element_as": "antiferromagnetic δ-Mn (space group Im-3m, lower in r²SCAN than its usual form)", "change_of_net_moment_muB": 3.2}, "ground_state": {"method": "r²SCAN", "program": "dft", "energy_above_hull_meV_per_atom": 36, "magnetic_order": "ferromagnetic"}, "notes_on_the_results": {"notes": ["Relaxing moves the nearest atoms: 8 Co by 0.03 to 2.42 Å inwards; 2 Al by 0.01 Å inwards; 4 Mn by 0.01 Å outwards on average. One Co atom moves into the empty site and leaves its own, so the defect is an antisite beside a vacancy of Co. The distances that shorten by 0.4 Å or more, to under 3.6 Å, are 3 Co–Co from 2.85 to 2.41 Å, 3 Co–Co from 4.01 to 2.42 Å, 1 Co–Co from 4.90 to 2.43 Å and 3 Co–Mn from 4.71 to 2.89 Å.", "A learned potential (PET-OMat) gave DFT its first guess. It also pushed the atoms around this vacancy to look for other minima, and the lowest that it reached in that way led DFT to the form that counts. Such a search can miss a still lower one. Also relaxed: the same site from its first guess, 1.67 eV higher (its largest move is Co's 0.17 Å). That comparison is only on the relaxation's coarser k-points."]}, "run_times": {"this_property": ["The learned potential PET-OMat, relaxations of a supercell with a vacancy (71 atoms, 1 defect position): 33 s on 16 vCPUs (AMD EPYC).", "r²SCAN relaxation in a fixed cell, 2 runs (3×3×3 k-mesh, spin-polarised): 2.8 min (72 atoms, 4 steps) and 3.5 min (71 atoms, 5 steps) on 16 vCPUs (AMD EPYC).", "r²SCAN relaxation in a fixed cell (71 atoms, 3×3×3 k-mesh, spin-polarised, 7 steps): 13 s on one H100 GPU.", "r²SCAN single point (6 atoms, 2,304 k-points, spin-polarised): 12 s on 16 vCPUs (AMD EPYC).", "r²SCAN single point (6 atoms, 324 k-points, spin-polarised): 14 s on 4 vCPUs (Intel Xeon 6975P-C).", "r²SCAN single point, 2 runs (71 atoms, spin-polarised): 3.4 min (3×3×3 k-mesh) and 11 min (192 k-points) on 16 vCPUs (AMD EPYC).", "Together these used 5.8 vCPU-hours and 13 s of an H100.", "Its runs, timed or not, include those on the perfect crystal, but not any shared ones behind its element's energy."]}}